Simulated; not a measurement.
{"formula": "LaYTe3", "space_group": "Cmcm", "property": "point defect", "of": {"defect": "Zr on Y's site"}, "method": {"name": "HSE06 supercell at one k-point, with the atoms held where r²SCAN+rVV10 left them after a search in PBEsol, and corrected for its size", "program": "VASP 6.6.1, with our DFT code for the band gap and the permittivities, and pydefect 0.10.1 for the correction"}, "notes": ["Charges from +1 to −1 were calculated, in a supercell of 50 atoms whose images lie 10.9 Å apart. There, at one mean-value k-point, away from Γ, VASP relaxed eleven defect structures with PBEsol, and then, with r²SCAN+rVV10, the best at each charge that the defect held. A relaxation stops, often at its first step in the second functional, once it is predicted to gain under 4 meV more in the first or 8 meV in the second, and that gain is counted. One that runs out of steps may have up to 50 meV left. The size correction (after Kumagai and Oba) uses a static permittivity of 17 to 20 by axis.", "Only the nearest neighbours are listed, so longer bonds may be left out.", "A shallow level's depth isn't the hybrid's own, since the model takes its mass and permittivity from the study in r²SCAN.", "The remaining notes are on the crystal's structure and ground state.", "With spin–orbit coupling a gap in r²SCAN+rVV10 is usually too narrow, so it needn't be nearer the real one than the gap without."], "caution": "Some of these results are doubtful; see the notes after them.", "values": {"host_band_gap_eV": 0.57, "stable_charges": [1, 0], "transition_levels": [{"charges": "+1/0", "above_valence_band_eV": 0.55, "below_conduction_band_eV": 0.02, "kind": "shallow donor"}]}, "structure": {"cell": {"a": 4.362, "b": 14.216, "c": 10.85}, "sites": [["La", "4c", 0, 0.25, 0.25], ["Y", "4a", 0, 0, 0], ["Te", "4c", 0, 0.9134, 0.25], ["Te", "8f", 0, 0.3549, 0.562]], "relaxed_in": "r²SCAN+rVV10", "starting_structure": "a calculated one from the Alexandria database"}, "ground_state": {"method": "r²SCAN+rVV10", "program": "our DFT code", "energy_above_hull_meV_per_atom": 5, "magnetic_order": "none"}, "notes_on_the_results": {"notes": ["VASP then ran HSE06 on three of the defect's structures and on the perfect cell, with the atoms held. Those are the states that were stable in r²SCAN or might become so, with any other spin that lay lowest in PBEsol but that neither of the two could hold, and the hybrid hasn't tested any other charge. The valence-band top is the perfect cell's highest level, moved by r²SCAN's step from its k-point to the true top, and the gap of 0.6 eV is HSE06's by our DFT code. These values leave out spin–orbit coupling, which narrows the ground state's gap by 0.17 eV.", "As the Fermi level rises through the gap, the defect's charge goes from +1 to 0. (+1/0) is shallow: no deeper state of its electron was found, and a hydrogen-like model with a calculated band mass of 0.58 free-electron masses binds it by roughly 0.022 eV. No negative state was found to be stable in the gap (though the crossing (+1/−1) lies only 0.15 eV inside the conduction band).", "Counting from the valence-band top, the study from r²SCAN+rVV10's energies, in the same gap, has (+1/0) shallow, about 0.022 eV from the conduction-band bottom by a hydrogen-like model.", "At a charge of +1, it has 6 Te at 2.88 to 2.95 Å, where Y had 6 Te at 2.98 to 3.08 Å.", "Where Zr has a partly filled d or f shell, its levels are less sure, since its structures and spins come from semilocal functionals, and a hybrid too can misplace such a shell. Much of the conduction-band bottom lies on La, whose 4f levels r²SCAN+rVV10 misplaces, so the defect's levels are less sure than usual. At a charge of −1 the extra electrons spread widely from each of the search's usual starting structures that settled in PBEsol, whose conduction band lies too low. So four distorted starting structures were relaxed again at a k-point where that band lies 0.50 eV higher. None gave a settled structure with those electrons localised in the gap. A DX centre isn't ruled out.", "The remaining notes are on the crystal's structure and ground state.", "In r²SCAN+rVV10, a gap as narrow as this crystal's is often half the real one, or less."], "on_the_method": {"known_error": "Twenty donors' levels were 0.13 eV from measured ones on average, but the eight deeper than 0.1 eV were 0.3 off and the worst 1.2."}}, "run_times": {"this_property": ["Our DFT code, r²SCAN single point, 2 runs (10 atoms): 12 s (48 k-points) and 18 s (108 k-points) on 4 vCPUs (AMD EPYC).", "Our DFT code, r²SCAN single point with band energies (10 atoms, 80 k-points, bands at 102 k-points): 14 s on 16 vCPUs (AMD EPYC).", "Our DFT code, r²SCAN single point with band energies (10 atoms, 80 k-points, bands at 19 k-points): 16 s on 4 vCPUs (AMD EPYC).", "Our DFT code, HSE06 single point with band energies (10 atoms, 48 k-points, bands at 1 k-point): 4.0 min on 16 vCPUs (AMD EPYC).", "Our DFT code, r²SCAN single point with band energies (10 atoms, 81 k-points, bands at 4 k-points): 12 s on 4 vCPUs (AMD EPYC).", "Our DFT code, r²SCAN DFPT Γ-point phonons, permittivity and Born charges with their ground state (10 atoms, 108 k-points, further k-points of its own for the field's response): 1.9 min on 16 vCPUs (AMD EPYC).", "pydefect, finite-size charge corrections, 14 runs: 2 to 3 s each on 4 vCPUs, summing to 36 s.", "Its runs, timed or not, include those on the perfect crystal, and the semilocal search for the defect's structures."]}}